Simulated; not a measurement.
{"formula": "Ca6As2PI3", "space_group": "C2/m", "property": "orbital make-up of the electronic states", "method": {"name": "r²SCAN+rVV10, with Löwdin's projections of the states", "program": "our DFT code", "known_error": "In our tests on 61 crystals, our DFT code and VASP agreed within 0.05 eV on a centre and 1 point on a share nine times in ten, but another choice of orbitals often changes a share by 10 to 60% of itself, and typically moves a centre by 0.1 eV, or by 0.3 for an early metal's d and 0.7 for a metal's p."}, "notes": ["Our DFT code projects the states on free atoms' orbitals, made orthogonal by Löwdin's method, and our own script averages over energy, so counts and shares are approximate.", "A shell's centre is the mean energy of the middle 80% of its filled states, over all its element's atoms, and its marks are the means around their 10% and 90% points. Its count includes its share of the bonds, so a formally empty shell has one too.", "Energies are from the valence-band top, and states are counted down to −17 eV. A shell may have gaps between its marks, so its centre is a mean and needn't be a level. Weight in a distant band can pull a mark far out, and the centre too.", "The shares of the highest filled and the lowest empty state are means over any states that are degenerate with them. Those within 0.3 eV can differ, since a flatter band nearby can outweigh that state.", "The rest of the states lies in shells that aren't named, such as most elements' outer s, or in no orbital, as between the atoms. Most metals' empty p shells aren't projected on, so their neighbours' counts and shares take in part of that weight.", "The empty d shell of Ca is projected on for the shares, and not for the counts.", "The d shell of Ca is wide enough to take in part of the neighbours' states, so its weight in the filled states can be too high.", "These states are calculated without spin–orbit coupling, which would split I 5p.", "The remaining notes are on the crystal's structure and ground state.", "The gap in r²SCAN+rVV10 is typically 20 to 30% too narrow, by our tests."], "structure": {"cell": {"a": 7.509, "b": 13.003, "c": 7.792, "beta": 108.72}, "sites": [["Ca", "4i", 0.2639, 0, 0.8063], ["Ca", "8j", 0.2287, 0.1642, 0.1935], ["As", "4g", 0, 0.3333, 0], ["P", "2a", 0, 0, 0], ["I", "2d", 0, 0.5, 0.5], ["I", "4h", 0, 0.1668, 0.5]], "relaxed_in": "r²SCAN+rVV10", "starting_structure": "a calculated one from the Alexandria database"}, "values": {"filled_shells": {"As 4s": {"electrons_per_atom": 1.8, "centre_eV": -8.96, "lower_mark_eV": -9.1, "upper_mark_eV": -8.6}, "As 4p": {"electrons_per_atom": 5.0, "centre_eV": -0.74, "lower_mark_eV": -1.6, "upper_mark_eV": -0.2}, "P 3p": {"electrons_per_atom": 5.0, "centre_eV": -0.9, "lower_mark_eV": -1.7, "upper_mark_eV": -0.3}, "I 5p": {"electrons_per_atom": 5.7, "centre_eV": -3.69, "lower_mark_eV": -4.5, "upper_mark_eV": -2.7}}, "shares_within_0.3_eV_of_the_valence_band_top_percent": {"As 4p": 57, "Ca 3d": 27, "P 3p": 14, "I 5p": 1, "the rest": 1}, "shares_within_0.3_eV_of_the_conduction_band_bottom_percent": {"Ca 3d": 88, "As 4p": 1, "I 5p": 1, "the rest": 10}, "shares_of_the_highest_filled_state_percent": {"As 4p": 49, "Ca 3d": 25, "P 3p": 20, "I 5p": 5, "the rest": 1}, "shares_of_the_lowest_empty_state_percent": {"Ca 3d": 90, "the rest": 10}}, "ground_state": {"method": "r²SCAN+rVV10", "program": "our DFT code", "energy_above_hull_meV_per_atom": 0, "magnetic_order": "none"}, "run_times": {"this_property": ["Our DFT code, r²SCAN+rVV10 single point with density of states, 2 runs (12 atoms, 4×4×4 k-mesh, 648-point k-mesh for the density of states): 56 s each on 16 vCPUs (Intel Xeon).", "Of these, the runs added for the analysis of the shells (methods run: r²SCAN+rVV10) used 15 vCPU-minutes.", "Of these, the runs added for the analysis of the band edges (methods run: r²SCAN+rVV10) used 15 vCPU-minutes.", "A calculation may also rest on runs that weren't added for it."]}}